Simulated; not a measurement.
{"formula": "LaNb7O12", "space_group": "P2_1/c", "property": "band gap", "method": {"name": "HSE06, without phonons or spin–orbit coupling, but for the values that name the coupling", "program": "dft", "known_error": "In our tests on 150 semiconductors to which it gave 1 to 4 eV, HSE06 missed the measured gap by 0.3 eV on average, and was up to about 1 eV too narrow in ionic ones."}, "values": {"band_gap_eV": 1.21, "gap_type": "direct", "valence_top_at": "Γ", "conduction_bottom_at": "Γ", "least_direct_gap_eV": 1.21, "band_gap_with_spin_orbit_eV": 1.21}, "structure": {"cell": {"a": 10.797, "b": 9.226, "c": 10.341, "beta": 104.35}, "sites": [["La", "4e", 0.3335, 0.017, 0.0508], ["Nb", "4e", -0.0001, 0.1146, 0.8398], ["Nb", "4e", 0.1489, 0.6273, 0.9613], ["Nb", "4e", 0.1553, 0.1254, 0.6176], ["Nb", "4e", 0.2799, 0.1159, 0.4075], ["Nb", "4e", 0.2824, 0.6235, 0.2324], ["Nb", "4e", 0.4118, 0.6343, 0.0319], ["Nb", "4e", 0.419, 0.1192, 0.6846], ["O", "2a", 0, 0, 0], ["O", "2c", 0, 0, 0.5], ["O", "4e", 0.0043, 0.2323, 0.6839], ["O", "4e", 0.1363, 0.741, 0.621], ["O", "4e", 0.1388, 0.5056, 0.7839], ["O", "4e", 0.1508, 0.0089, 0.7937], ["O", "4e", 0.1508, 0.236, 0.9541], ["O", "4e", 0.2809, 0.7291, 0.4208], ["O", "4e", 0.2912, 0.2313, 0.2206], ["O", "4e", 0.4139, 0.7304, 0.6873], ["O", "4e", 0.4238, 0.2491, 0.0186], ["O", "4e", 0.4292, 0.502, 0.3562], ["O", "4e", 0.4309, 0.5007, 0.8621]], "relaxed_in": "r²SCAN", "starting_structure": "a calculated one from the Materials Project"}, "ground_state": {"method": "r²SCAN", "program": "dft", "energy_above_hull_meV_per_atom": 0, "band_gap_eV": 0.61, "magnetic_order": "none"}, "notes_on_the_results": {"notes": ["Spin–orbit coupling doesn't change the gap in r²SCAN on this structure, and so is taken not to change HSE06's."]}, "run_times": {"this_property": ["HSE06 single point (80 atoms, 6 k-points): 50 s on 32 vCPUs (AMD EPYC).", "r²SCAN+SOC single point with band energies (80 atoms, 3×3×3 k-mesh, with a search for the band edges over many further k-points): 3.3 min on 16 vCPUs (AMD EPYC).", "Together these used 79 vCPU-minutes.", "Of these, the runs added for a study of the band edges with spin–orbit coupling (methods run: r²SCAN+SOC) used 53 vCPU-minutes.", "A calculation may also rest on runs that weren't added for it."]}}